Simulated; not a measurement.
{"formula": "TaNbCo4", "space_group": "F-43m", "property": "orbital make-up of the electronic states", "method": {"name": "r²SCAN, with Löwdin's projections of the states", "program": "our DFT code", "known_error": "In our tests on 61 crystals, our DFT code and VASP agreed within 0.05 eV on a centre and 1 point on a share nine times in ten, but another choice of orbitals often changes a share by 10 to 60% of itself, and typically moves a centre by 0.1 eV, or by 0.3 for an early metal's d and 0.7 for a metal's p."}, "notes": ["Our DFT code projects the states on free atoms' orbitals, made orthogonal by Löwdin's method, and our own script averages over energy, so counts and shares are approximate.", "A shell's centre is the mean energy of the middle 80% of its filled states, over all its element's atoms, and its marks are the means around their 10% and 90% points. Its count includes its share of the bonds, so a formally empty shell has one too.", "Energies are from the Fermi level, and states are counted down to −12 eV, or −17 for Ta 5d and Nb 4d. A shell may have gaps between its marks, so its centre is a mean and needn't be a level. Weight in a distant band can pull a mark far out, and the centre too.", "Densities of states are of both spins, and are converged to about 5%, except beside narrow peaks and in dips. Those at the Fermi level are averaged over about 0.1 eV, so beside a steep edge they take in its tail.", "The rest of the states lies in shells that aren't named, such as most elements' outer s, or in no orbital, as between the atoms. Most metals' empty p shells aren't projected on, so their neighbours' counts and shares take in part of that weight.", "These states are calculated without spin–orbit coupling, which would split Ta 5d.", "The remaining notes are on the crystal's structure and ground state.", "r²SCAN puts the magnetic metals Cr, Fe and Co too low in energy beside many of their compounds, so one that has been made can seem unstable, most of all where that element is among its competing phases.", "r²SCAN can give a metal moments that are too large, or that the real one lacks, and can choose the wrong order."], "values": {"filled_shells": {"Ta 5d": {"electrons_per_atom": 4.1, "centre_eV": -2.45, "lower_mark_eV": -5.0, "upper_mark_eV": -0.3}, "Nb 4d": {"electrons_per_atom": 4.4, "centre_eV": -2.38, "lower_mark_eV": -5.1, "upper_mark_eV": -0.3}, "Co 3d": {"electrons_per_atom": 7.7, "centre_eV": -2.68, "lower_mark_eV": -4.5, "upper_mark_eV": -0.8}}, "states_at_the_fermi_level_per_eV_per_atom": 0.63, "mean_states_per_eV_per_atom_in_ranges_from_the_fermi_level": {"−1.5 to 0 eV": 1.04, "−0.3 to 0 eV": 1.12, "0 to 0.3 eV": 0.63, "0 to 1.5 eV": 1.0}, "shares_at_the_fermi_level_percent": {"Co 3d": 56, "Nb 4d": 18, "Ta 5d": 17, "the rest": 9}, "states_at_the_fermi_level_per_eV_per_atom_of_its_element": {"Ta 5d": 0.65, "Nb 4d": 0.69, "Co 3d": 0.52}}, "structure": {"cell": {"a": 6.766}, "sites": [["Ta", "4a", 0, 0, 0], ["Nb", "4c", 0.25, 0.25, 0.25], ["Co", "16e", 0.625, 0.625, 0.625]], "relaxed_in": "r²SCAN", "starting_structure": "a calculated one from the Alexandria database"}, "ground_state": {"method": "r²SCAN", "program": "our DFT code", "energy_above_hull_meV_per_atom": 24, "magnetic_order": "ferromagnetic"}, "notes_on_the_results": {"notes": ["Within 1.5 eV of the Fermi level the density of states, per eV and atom and averaged over about 0.1 eV, is highest (1.60) at −0.45 eV. It stays above half of that from −0.72 to −0.08 eV. Within 1.5 eV of the Fermi level it is lowest (0.58) at +0.05 eV."]}, "run_times": {"this_property": ["Our DFT code, r²SCAN single point with density of states (6 atoms, 9×9×9 k-mesh, 17×17×17 k-mesh for the density of states, spin-polarised): 79 s on 4 vCPUs (AMD EPYC)."]}}